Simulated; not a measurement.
{"material": "amorphous Ti₀.₇Hf₀.₃O₁.₇₁N₀.₁₉ on InGaP₂", "family": "amorphous insulators on silicon, germanium and other cubic channels", "design": {"channel": "InGaP2", "host": "Ti", "guest": "Hf", "share": 0.3, "nitrogen": 0.1}, "what": "one periodic stack of amorphous Ti₀.₇Hf₀.₃O₁.₇₁N₀.₁₉ and InGaP₂(001), with two interfaces", "formula": "Ga24Hf14In24Ti32N10O89P40", "method": "A stack is periodic, with two abrupt interfaces on InGaP₂(001), and has no native oxide, interlayer, hydrogen or fixed charge. Both of the channel's faces end in Ga and In. The insulator has just enough extra anions to take the electrons of the faces' cut bonds. The channel is an unstrained, ordered cell of eight atoms, and not a random alloy. The insulator was melted and quenched between the faces by the learned potential PET-MAD, with every mass set to 25 u, under restraints that keep the channel whole, its back bonds free of anions, the anions apart and the film unpolarised. Then r²SCAN relaxed it for up to about eight steps at one k-point, with the channel's inner planes held, and lined up the two sides by the potentials at their atoms. The insulator's edges are medians over 6 cells of the glass alone, which PET-MAD quenched and r²SCAN relaxed. They are from PBE0 with 1/ε∞ of exact exchange, in one snapshot of PET-MAD's zero-point and 300 K vibrations. The channel's edges are HSE06's at r²SCAN's lattice, with the valence edge raised as spin–orbit coupling raises r²SCAN's. The code is our DFT code, but for the channel's lattice and spin–orbit shift and the glass's ε∞, which are VASP's.", "check_against_measurements": {"summary": "This method failed its check, against internal photoemission from one group on 12 channels and photoemission from seven groups on silicon. Between channels, a change in the insulator's conduction edge over the channel's valence edge was 0.68 eV off (root mean square), where 0.5 was allowed and predicting no change gives 0.70. A change of insulator was 0.69 eV off for electrons, against 0.64, and 0.87 for holes, against 0.92. Without silica, both were about twice as far off as predicting no change. Against internal photoemission, the conduction edges of insulators other than silica lay 0.5 eV too low on silicon, on average, and 0.5 eV too high on germanium. Barriers for holes were 0.7 eV too high on average, and Al₂O₃'s and HfO₂'s on silicon 0.9 to 2.3 eV too high. Nine of the alloy channels weren't compared, SiGe among them. The channel's gap, which the barrier for electrons subtracts, is unchecked, as are the density, the permittivity and the bonds.", "properties": {}}, "caveats": ["The potential feels no long-range field, and it sets where the ions near the interface end up, and so the interface's dipole. Melting eight pairs again in r²SCAN moved their mean barriers by up to 0.7 eV, and the standard errors leave that out.", "A stack has a gap if r²SCAN gives it over 0.3 eV at its one k-point. The others are averaged in, and the mean is unsound if they are the majority.", "By our own rule, a cell is partly crystallised if its cations' strongest Bragg peak is over half a perfect crystal's. Glassy ones have 0.15 to 0.4 of it, and some lie between.", "The hybrid's gaps of these glasses can miss those of real films by about 2 eV either way. Silica's is 9.9 eV against a measured 8.9 (Afanas'ev and Stesmans, 2000)."], "this_stack": {"electron_barrier_ev": 0.494, "hole_barrier_ev": 2.009, "r2scan_gap_at_one_k_point_ev": 1.454}, "mean_of_all_stacks": {"electron_barrier_ev": 0.681, "hole_barrier_ev": 1.821, "percent_with_a_gap": 100.0}, "partly_crystallised": false, "strongest_bragg_peak_of_the_cations": 0.3, "mean_atom_of_the_channel_faces": {"bonds_to_insulator_anions": 2.188, "bonds_to_insulator_cations": 0.188, "bonds_along_the_face": 0.0, "share_with_under_four_bonds": 0.0}, "largest_force_left_ev_angstrom": 0.123, "quench_ps": 13.8, "structure_from_learned_potential": {"lattice_angstrom": [[11.355, 0.0, 0.0], [0.0, 11.355, 0.0], [0.0, 0.0, 31.7]], "sites_fractional": [["Ga", 0.982, 0.9891, 0.4451], ["In", 0.2234, 0.2061, 0.4571], ["Ga", 0.0098, 0.454, 0.4558], ["In", 0.2603, 0.7678, 0.4384], ["Ga", 0.4705, 0.9662, 0.4414], ["In", 0.7749, 0.2713, 0.4508], ["Ga", 0.5013, 0.4864, 0.4491], ["In", 0.7667, 0.7498, 0.4456], ["P", 0.1204, 0.3524, 0.4054], ["P", 0.3707, 0.1178, 0.4041], ["P", 0.1018, 0.8709, 0.4007], ["P", 0.3937, 0.6233, 0.4016], ["P", 0.6144, 0.3643, 0.4047], ["P", 0.8763, 0.1242, 0.4034], ["P", 0.6127, 0.8591, 0.4021], ["P", 0.8992, 0.6107, 0.4074], ["Ga", 0.9971, 0.2454, 0.3585], ["In", 0.2421, 0.9965, 0.3571], ["Ga", 0.9925, 0.7409, 0.3579], ["In", 0.2493, 0.4948, 0.3607], ["Ga", 0.494, 0.2449, 0.3597], ["In", 0.7425, 0.9958, 0.3589], ["Ga", 0.4992, 0.7454, 0.356], ["In", 0.7494, 0.4991, 0.3607], ["P", 0.1144, 0.125, 0.3134], ["P", 0.3856, 0.375, 0.3134], ["P", 0.1144, 0.625, 0.3134], ["P", 0.3856, 0.875, 0.3134], ["P", 0.6144, 0.125, 0.3134], ["P", 0.8856, 0.375, 0.3134], ["P", 0.6144, 0.625, 0.3134], ["P", 0.8856, 0.875, 0.3134], ["Ga", 0.0, 0.0, 0.2686], ["In", 0.25, 0.25, 0.2686], ["Ga", 0.0, 0.5, 0.2686], ["In", 0.25, 0.75, 0.2686], ["Ga", 0.5, 0.0, 0.2686], ["In", 0.75, 0.25, 0.2686], ["Ga", 0.5, 0.5, 0.2686], ["In", 0.75, 0.75, 0.2686], ["P", 0.1144, 0.375, 0.2239], ["P", 0.3856, 0.125, 0.2239], ["P", 0.1144, 0.875, 0.2239], ["P", 0.3856, 0.625, 0.2239], ["P", 0.6144, 0.375, 0.2239], ["P", 0.8856, 0.125, 0.2239], ["P", 0.6144, 0.875, 0.2239], ["P", 0.8856, 0.625, 0.2239], ["Ga", 0.0, 0.25, 0.1791], ["In", 0.25, 0.0, 0.1791], ["Ga", 0.0, 0.75, 0.1791], ["In", 0.25, 0.5, 0.1791], ["Ga", 0.5, 0.25, 0.1791], ["In", 0.75, 0.0, 0.1791], ["Ga", 0.5, 0.75, 0.1791], ["In", 0.75, 0.5, 0.1791], ["P", 0.1144, 0.125, 0.1343], ["P", 0.3856, 0.375, 0.1343], ["P", 0.1144, 0.625, 0.1343], ["P", 0.3856, 0.875, 0.1343], ["P", 0.6144, 0.125, 0.1343], ["P", 0.8856, 0.375, 0.1343], ["P", 0.6144, 0.625, 0.1343], ["P", 0.8856, 0.875, 0.1343], ["Ga", 0.0002, 0.9979, 0.0904], ["In", 0.2523, 0.2485, 0.09], ["Ga", 0.9977, 0.5017, 0.0878], ["In", 0.2486, 0.7496, 0.0864], ["Ga", 0.5005, 0.9967, 0.0904], ["In", 0.7574, 0.2473, 0.0892], ["Ga", 0.4974, 0.5025, 0.0907], ["In", 0.7559, 0.7444, 0.0891], ["P", 0.1187, 0.3738, 0.0449], ["P", 0.3843, 0.1158, 0.0451], ["P", 0.1035, 0.8734, 0.0431], ["P", 0.3842, 0.6149, 0.0411], ["P", 0.6166, 0.3789, 0.0496], ["P", 0.896, 0.124, 0.045], ["P", 0.6232, 0.8791, 0.0472], ["P", 0.8689, 0.6077, 0.0418], ["Ga", 0.0096, 0.2474, 0.9975], ["In", 0.21, 0.032, 0.0034], ["Ga", 0.9671, 0.7527, 0.0009], ["In", 0.2751, 0.4579, 0.9955], ["Ga", 0.5157, 0.2413, 0.009], ["In", 0.7516, 0.0092, 0.0007], ["Ga", 0.5209, 0.7389, 0.0067], ["In", 0.7132, 0.4818, 0.9884], ["O", 0.5052, 0.8004, 0.5531], ["Hf", 0.3996, 0.8116, 0.7494], ["Ti", 0.826, 0.5747, 0.7808], ["O", 0.5554, 0.4068, 0.7868], ["Hf", 0.3236, 0.7918, 0.636], ["Ti", 0.657, 0.4186, 0.8722], ["Ti", 0.4181, 0.301, 0.7071], ["O", 0.9904, 0.128, 0.6098], ["N", 0.6307, 0.3772, 0.9303], ["O", 0.7771, 0.4763, 0.8247], ["N", 0.8896, 0.3378, 0.9682], ["N", 0.049, 0.6616, 0.9605], ["Ti", 0.6935, 0.2099, 0.6937], ["O", 0.5107, 0.5617, 0.6938], ["O", 0.897, 0.0418, 0.5347], ["O", 0.1225, 0.9681, 0.566], ["Hf", 0.6335, 0.9016, 0.672], ["O", 0.2707, 0.8029, 0.5758], ["Ti", 0.5372, 0.5353, 0.7536], ["O", 0.4742, 0.0839, 0.5638], ["O", 0.9753, 0.2619, 0.8087], ["Ti", 0.8173, 0.8895, 0.8142], ["Ti", 0.0629, 0.5801, 0.6365], ["Ti", 0.5864, 0.1272, 0.5146], ["O", 0.3902, 0.6167, 0.6339], ["O", 0.7635, 0.7996, 0.9019], ["Hf", 0.0524, 0.1105, 0.5414], ["Hf", 0.062, 0.6868, 0.811], ["Ti", 0.2354, 0.1205, 0.9054], ["O", 0.6183, 0.6506, 0.9711], ["O", 0.6256, 0.5806, 0.8782], ["N", 0.4296, 0.628, 0.5099], ["O", 0.1181, 0.3453, 0.7507], ["O", 0.7115, 0.4923, 0.6564], ["O", 0.4881, 0.889, 0.6328], ["O", 0.6007, 0.5513, 0.5778], ["Ti", 0.9396, 0.0502, 0.6577], ["O", 0.4909, 0.2123, 0.7454], ["O", 0.3047, 0.4297, 0.551], ["O", 0.8143, 0.5654, 0.9358], ["O", 0.5654, 0.3232, 0.6786], ["O", 0.3774, 0.4387, 0.7335], ["Ti", 0.3416, 0.5635, 0.6884], ["Ti", 0.3758, 0.877, 0.9248], ["O", 0.0288, 0.8818, 0.9149], ["O", 0.8834, 0.727, 0.8021], ["O", 0.709, 0.234, 0.5128], ["O", 0.87, 0.9611, 0.859], ["O", 0.6574, 0.8926, 0.8147], ["Ti", 0.8582, 0.8086, 0.6303], ["O", 0.1504, 0.7219, 0.637], ["N", 0.9263, 0.7969, 0.5749], ["Ti", 0.5577, 0.9303, 0.5779], ["Ti", 0.0737, 0.4987, 0.7422], ["Hf", 0.9503, 0.135, 0.7601], ["O", 0.7967, 0.2045, 0.7383], ["O", 0.9839, 0.5125, 0.7979], ["O", 0.3524, 0.4283, 0.4639], ["O", 0.3376, 0.4313, 0.9006], ["O", 0.8134, 0.9474, 0.6686], ["Ti", 0.348, 0.7753, 0.5219], ["Hf", 0.1279, 0.4034, 0.5623], ["O", 0.1261, 0.1068, 0.7887], ["Ti", 0.1734, 0.4008, 0.8855], ["O", 0.1861, 0.4249, 0.8282], ["Ti", 0.0851, 0.8341, 0.5911], ["O", 0.8193, 0.1986, 0.6555], ["O", 0.6428, 0.1693, 0.9808], ["O", 0.7249, 0.742, 0.6694], ["O", 0.0007, 0.2839, 0.5524], ["Hf", 0.3753, 0.2474, 0.5613], ["O", 0.2311, 0.208, 0.5241], ["O", 0.7902, 0.3029, 0.875], ["O", 0.8781, 0.8839, 0.4729], ["O", 0.153, 0.437, 0.9465], ["O", 0.1262, 0.8513, 0.8072], ["O", 0.6229, 0.076, 0.6831], ["O", 0.6594, 0.986, 0.5343], ["Ti", 0.2065, 0.0481, 0.699], ["O", 0.1668, 0.5114, 0.6854], ["O", 0.2776, 0.7563, 0.9158], ["O", 0.3754, 0.1884, 0.9111], ["O", 0.3884, 0.9062, 0.8051], ["N", 0.0474, 0.3931, 0.6311], ["O", 0.7063, 0.88, 0.6014], ["O", 0.7087, 0.7405, 0.5094], ["Ti", 0.201, 0.3374, 0.6551], ["O", 0.0871, 0.5678, 0.5808], ["Hf", 0.6338, 0.3805, 0.5445], ["O", 0.5131, 0.3423, 0.5922], ["O", 0.159, 0.2431, 0.8748], ["O", 0.3188, 0.7265, 0.6999], ["Ti", 0.4481, 0.334, 0.9168], ["O", 0.0945, 0.6552, 0.8694], ["O", 0.2674, 0.9596, 0.743], ["O", 0.0806, 0.0846, 0.4775], ["N", 0.0386, 0.0841, 0.7034], ["O", 0.4929, 0.2741, 0.516], ["O", 0.4923, 0.9199, 0.8868], ["O", 0.121, 0.4645, 0.5007], ["Hf", 0.8151, 0.8902, 0.5341], ["O", 0.3234, 0.2461, 0.8034], ["Ti", 0.5804, 0.6465, 0.5305], ["O", 0.0029, 0.8985, 0.6389], ["O", 0.2461, 0.0232, 0.8604], ["Ti", 0.2915, 0.5255, 0.5028], ["O", 0.8632, 0.864, 0.9769], ["O", 0.6133, 0.5015, 0.496], ["O", 0.1552, 0.621, 0.7629], ["O", 0.54, 0.8636, 0.7225], ["Ti", 0.6976, 0.6642, 0.9188], ["N", 0.0018, 0.434, 0.8843], ["O", 0.876, 0.3983, 0.4766], ["O", 0.8125, 0.0654, 0.9366], ["Hf", 0.9802, 0.491, 0.9434], ["O", 0.9178, 0.6515, 0.6485], ["O", 0.2708, 0.9914, 0.9433], ["O", 0.2491, 0.9515, 0.6581], ["O", 0.2199, 0.6833, 0.4974], ["O", 0.9187, 0.5446, 0.7245], ["O", 0.5259, 0.3315, 0.8603], ["O", 0.5712, 0.0803, 0.4633], ["Ti", 0.5221, 0.9625, 0.8334], ["Ti", 0.9117, 0.3817, 0.8407], ["Ti", 0.7799, 0.597, 0.6889], ["Ti", 0.1154, 0.7452, 0.9167], ["Ti", 0.2177, 0.9786, 0.8044], ["O", 0.4524, 0.6587, 0.7734], ["O", 0.4479, 0.8411, 0.9715], ["O", 0.7714, 0.3644, 0.5818], ["Ti", 0.8719, 0.9175, 0.9174], ["O", 0.8773, 0.9855, 0.7745], ["O", 0.1237, 0.1604, 0.9668], ["N", 0.3713, 0.8797, 0.4776], ["O", 0.4156, 0.3413, 0.9768], ["N", 0.7015, 0.5898, 0.7445], ["O", 0.2706, 0.2114, 0.6904], ["O", 0.2306, 0.2746, 0.6037], ["Hf", 0.9074, 0.2911, 0.609], ["Ti", 0.1662, 0.282, 0.8037], ["Hf", 0.7633, 0.2434, 0.9362], ["O", 0.5359, 0.1184, 0.8246], ["Ti", 0.4823, 0.2599, 0.8031], ["Hf", 0.5406, 0.4775, 0.6355], ["O", 0.3541, 0.4064, 0.6556]]}, "structure_after_r2scan": {"lattice_angstrom": [[11.355, 0.0, 0.0], [0.0, 11.355, 0.0], [0.0, 0.0, 31.7]], "sites_fractional": [["Ga", 0.9878, 0.9973, 0.4449], ["In", 0.2272, 0.2177, 0.4563], ["Ga", 0.0103, 0.4676, 0.4547], ["In", 0.2672, 0.7773, 0.4378], ["Ga", 0.4755, 0.9776, 0.4405], ["In", 0.7798, 0.2793, 0.4505], ["Ga", 0.5057, 0.4934, 0.4471], ["In", 0.7723, 0.7595, 0.4462], ["P", 0.1209, 0.3595, 0.4052], ["P", 0.3725, 0.1255, 0.4033], ["P", 0.1047, 0.8751, 0.4006], ["P", 0.397, 0.6296, 0.401], ["P", 0.6171, 0.3669, 0.4043], ["P", 0.8794, 0.13, 0.4033], ["P", 0.6156, 0.8641, 0.4024], ["P", 0.9014, 0.6181, 0.4074], ["Ga", 0.0, 0.2488, 0.3583], ["In", 0.2451, 1.0, 0.3571], ["Ga", 0.9959, 0.7446, 0.3576], ["In", 0.2518, 0.498, 0.3607], ["Ga", 0.4967, 0.2478, 0.3591], ["In", 0.7462, 0.9998, 0.3591], ["Ga", 0.503, 0.7499, 0.3555], ["In", 0.7524, 0.502, 0.3609], ["P", 0.1144, 0.125, 0.3134], ["P", 0.3856, 0.375, 0.3134], ["P", 0.1144, 0.625, 0.3134], ["P", 0.3856, 0.875, 0.3134], ["P", 0.6144, 0.125, 0.3134], ["P", 0.8856, 0.375, 0.3134], ["P", 0.6144, 0.625, 0.3134], ["P", 0.8856, 0.875, 0.3134], ["Ga", 0.0, 0.0, 0.2686], ["In", 0.25, 0.25, 0.2686], ["Ga", 0.0, 0.5, 0.2686], ["In", 0.25, 0.75, 0.2686], ["Ga", 0.5, 0.0, 0.2686], ["In", 0.75, 0.25, 0.2686], ["Ga", 0.5, 0.5, 0.2686], ["In", 0.75, 0.75, 0.2686], ["P", 0.1144, 0.375, 0.2239], ["P", 0.3856, 0.125, 0.2239], ["P", 0.1144, 0.875, 0.2239], ["P", 0.3856, 0.625, 0.2239], ["P", 0.6144, 0.375, 0.2239], ["P", 0.8856, 0.125, 0.2239], ["P", 0.6144, 0.875, 0.2239], ["P", 0.8856, 0.625, 0.2239], ["Ga", 0.0, 0.25, 0.1791], ["In", 0.25, 0.0, 0.1791], ["Ga", 0.0, 0.75, 0.1791], ["In", 0.25, 0.5, 0.1791], ["Ga", 0.5, 0.25, 0.1791], ["In", 0.75, 0.0, 0.1791], ["Ga", 0.5, 0.75, 0.1791], ["In", 0.75, 0.5, 0.1791], ["P", 0.1144, 0.125, 0.1343], ["P", 0.3856, 0.375, 0.1343], ["P", 0.1144, 0.625, 0.1343], ["P", 0.3856, 0.875, 0.1343], ["P", 0.6144, 0.125, 0.1343], ["P", 0.8856, 0.375, 0.1343], ["P", 0.6144, 0.625, 0.1343], ["P", 0.8856, 0.875, 0.1343], ["Ga", 0.9995, 0.9998, 0.09], ["In", 0.2523, 0.2487, 0.0901], ["Ga", 0.9981, 0.5019, 0.0879], ["In", 0.2485, 0.7506, 0.0868], ["Ga", 0.4992, 0.9985, 0.0906], ["In", 0.7572, 0.2477, 0.0893], ["Ga", 0.4969, 0.5032, 0.0906], ["In", 0.7549, 0.7456, 0.089], ["P", 0.1191, 0.375, 0.0447], ["P", 0.3848, 0.1185, 0.0444], ["P", 0.1067, 0.878, 0.0426], ["P", 0.3841, 0.6183, 0.0411], ["P", 0.6177, 0.3807, 0.0496], ["P", 0.8974, 0.1282, 0.0438], ["P", 0.6236, 0.8839, 0.0472], ["P", 0.8727, 0.6119, 0.0408], ["Ga", 0.0099, 0.254, 0.9958], ["In", 0.21, 0.039, 0.0021], ["Ga", 0.9699, 0.7627, 0.0007], ["In", 0.2745, 0.4626, 0.9958], ["Ga", 0.5157, 0.2457, 0.0084], ["In", 0.7488, 0.017, 0.0003], ["Ga", 0.5206, 0.7442, 0.0075], ["In", 0.7182, 0.4868, 0.9899], ["O", 0.5084, 0.8149, 0.5524], ["Hf", 0.4035, 0.8332, 0.7494], ["Ti", 0.8287, 0.5917, 0.7802], ["O", 0.556, 0.4228, 0.7846], ["Hf", 0.3287, 0.8102, 0.6363], ["Ti", 0.6559, 0.4361, 0.8743], ["Ti", 0.4202, 0.3209, 0.7073], ["O", 0.9944, 0.1452, 0.6083], ["N", 0.6296, 0.3879, 0.9312], ["O", 0.7787, 0.4978, 0.825], ["N", 0.8884, 0.346, 0.9676], ["N", 0.0493, 0.674, 0.9586], ["Ti", 0.7007, 0.2322, 0.6922], ["O", 0.5122, 0.577, 0.6944], ["O", 0.8994, 0.058, 0.5331], ["O", 0.1271, 0.9847, 0.5653], ["Hf", 0.6365, 0.923, 0.6714], ["O", 0.2754, 0.8206, 0.5763], ["Ti", 0.5405, 0.5559, 0.7536], ["O", 0.4769, 0.0991, 0.5629], ["O", 0.9751, 0.2815, 0.8096], ["Ti", 0.8212, 0.907, 0.8107], ["Ti", 0.066, 0.5983, 0.6359], ["Ti", 0.5885, 0.1423, 0.5136], ["O", 0.3968, 0.6373, 0.6341], ["O", 0.7571, 0.8139, 0.9057], ["Hf", 0.0557, 0.1257, 0.5402], ["Hf", 0.064, 0.708, 0.8091], ["Ti", 0.2306, 0.1368, 0.9065], ["O", 0.6213, 0.6544, 0.9738], ["O", 0.6217, 0.5959, 0.88], ["N", 0.43, 0.6447, 0.5093], ["O", 0.1166, 0.3595, 0.7514], ["O", 0.7102, 0.5148, 0.6554], ["O", 0.4926, 0.9083, 0.632], ["O", 0.6003, 0.5673, 0.5769], ["Ti", 0.9447, 0.0691, 0.6565], ["O", 0.4807, 0.2283, 0.7462], ["O", 0.3073, 0.4466, 0.5492], ["O", 0.8133, 0.5738, 0.9341], ["O", 0.5673, 0.3411, 0.6793], ["O", 0.3737, 0.46, 0.7333], ["Ti", 0.3423, 0.5819, 0.6898], ["Ti", 0.3822, 0.891, 0.9241], ["O", 0.033, 0.9008, 0.9174], ["O", 0.8867, 0.7471, 0.7983], ["O", 0.7102, 0.2489, 0.5126], ["O", 0.8774, 0.958, 0.858], ["O", 0.6607, 0.9119, 0.813], ["Ti", 0.8618, 0.829, 0.6304], ["O", 0.1554, 0.7399, 0.637], ["N", 0.9303, 0.8151, 0.5754], ["Ti", 0.5605, 0.946, 0.5767], ["Ti", 0.0728, 0.5131, 0.743], ["Hf", 0.9564, 0.1606, 0.7595], ["O", 0.8035, 0.2317, 0.7364], ["O", 0.9863, 0.5305, 0.7977], ["O", 0.3568, 0.4402, 0.4634], ["O", 0.3356, 0.4522, 0.9039], ["O", 0.8166, 0.9687, 0.667], ["Ti", 0.3483, 0.7911, 0.5218], ["Hf", 0.1308, 0.4228, 0.5609], ["O", 0.128, 0.1263, 0.7879], ["Ti", 0.1742, 0.4171, 0.8864], ["O", 0.19, 0.4438, 0.829], ["Ti", 0.0889, 0.8523, 0.5914], ["O", 0.8239, 0.2169, 0.6537], ["O", 0.6415, 0.1748, 0.9789], ["O", 0.7293, 0.7641, 0.67], ["O", 0.0059, 0.3004, 0.5514], ["Hf", 0.3784, 0.2621, 0.561], ["O", 0.2352, 0.2218, 0.5234], ["O", 0.7898, 0.3205, 0.8752], ["O", 0.8833, 0.8938, 0.4731], ["O", 0.1484, 0.4423, 0.9477], ["O", 0.1334, 0.8693, 0.804], ["O", 0.6295, 0.0967, 0.6842], ["O", 0.6612, 0.0005, 0.5331], ["Ti", 0.2115, 0.0687, 0.6983], ["O", 0.1693, 0.5275, 0.6847], ["O", 0.2786, 0.7755, 0.9134], ["O", 0.3716, 0.2061, 0.9085], ["O", 0.3933, 0.932, 0.8042], ["N", 0.049, 0.4127, 0.6304], ["O", 0.7102, 0.8983, 0.6005], ["O", 0.7117, 0.7555, 0.5094], ["Ti", 0.2032, 0.3583, 0.6546], ["O", 0.0928, 0.5869, 0.5801], ["Hf", 0.6345, 0.3964, 0.5438], ["O", 0.5146, 0.3592, 0.5922], ["O", 0.1563, 0.2607, 0.8735], ["O", 0.3234, 0.747, 0.7001], ["Ti", 0.4453, 0.3493, 0.9171], ["O", 0.0903, 0.6804, 0.8677], ["O", 0.2717, 0.9807, 0.742], ["O", 0.0853, 0.0949, 0.4768], ["N", 0.0437, 0.1067, 0.702], ["O", 0.4949, 0.2902, 0.5157], ["O", 0.4951, 0.9413, 0.8857], ["O", 0.1237, 0.4812, 0.499], ["Hf", 0.8178, 0.9063, 0.5338], ["O", 0.3246, 0.2615, 0.8059], ["Ti", 0.5821, 0.6618, 0.5297], ["O", 0.0073, 0.9163, 0.6391], ["O", 0.2382, 0.0402, 0.8606], ["Ti", 0.2955, 0.5405, 0.5014], ["O", 0.8655, 0.875, 0.9773], ["O", 0.6133, 0.517, 0.4948], ["O", 0.1566, 0.6365, 0.7618], ["O", 0.5429, 0.8834, 0.7215], ["Ti", 0.6954, 0.676, 0.9214], ["N", 0.0042, 0.4553, 0.8842], ["O", 0.8782, 0.4085, 0.4759], ["O", 0.8144, 0.0761, 0.9345], ["Hf", 0.9795, 0.505, 0.9444], ["O", 0.9213, 0.6708, 0.6484], ["O", 0.2832, 0.0087, 0.943], ["O", 0.2531, 0.9724, 0.6572], ["O", 0.2218, 0.7002, 0.4972], ["O", 0.9181, 0.5591, 0.7241], ["O", 0.5225, 0.3545, 0.8603], ["O", 0.5737, 0.0948, 0.4623], ["Ti", 0.5278, 0.9841, 0.8328], ["Ti", 0.9107, 0.4007, 0.8417], ["Ti", 0.7823, 0.6167, 0.6879], ["Ti", 0.1168, 0.7636, 0.916], ["Ti", 0.2211, 0.9996, 0.8041], ["O", 0.4559, 0.6808, 0.7733], ["O", 0.4564, 0.8446, 0.969], ["O", 0.7736, 0.3813, 0.5805], ["Ti", 0.8726, 0.9278, 0.9184], ["O", 0.8808, 0.0129, 0.7738], ["O", 0.125, 0.1677, 0.9634], ["N", 0.3752, 0.8927, 0.4768], ["O", 0.4148, 0.3465, 0.9769], ["N", 0.7032, 0.6072, 0.7438], ["O", 0.2742, 0.2321, 0.6889], ["O", 0.2348, 0.2974, 0.603], ["Hf", 0.9108, 0.3092, 0.6071], ["Ti", 0.1681, 0.2999, 0.806], ["Hf", 0.7625, 0.2527, 0.9357], ["O", 0.5446, 0.1403, 0.8248], ["Ti", 0.483, 0.2792, 0.8039], ["Hf", 0.5376, 0.4977, 0.6347], ["O", 0.3572, 0.4282, 0.6554]]}, "definitions": "The barrier for holes is the channel's valence edge less the insulator's, and that for electrons is the insulator's conduction edge less the channel's. By our own rule, the glass's valence edge passes over one filled level for every 20 anions, which in oxides usually puts it 0.2 to 0.7 eV under the highest, and with nitrogen can put it further. Its conduction edge passes over up to as many empty levels that are spread over fewer than ten atoms.", "run_times": ["r²SCAN and HSE06 on the channel's crystal in our DFT code (8 atoms): 85 s on 16 vCPUs (Intel Xeon).", "melt, quench and vibrations of the glass with PET-MAD, 6 runs (105 atoms): 2,094 to 2,647 s each on 4 vCPUs (AMD EPYC).", "r²SCAN relaxation of the glass in our DFT code, 6 runs (105 atoms): 173 to 1,359 s each on 16 vCPUs (AMD EPYC, Intel Xeon).", "levels of the glass in our DFT code, once with HSE06 and twice with dielectric-dependent PBE0, 6 runs (105 atoms): 289 to 811 s each on 16 vCPUs (AMD EPYC, Intel Xeon).", "melt and quench of the insulator on the channel with PET-MAD, 10 runs (233 atoms): 1,089 to 1,307 s each on 16 vCPUs (AMD EPYC).", "r²SCAN relaxation of the stack in our DFT code, 10 runs (233 atoms): 223 to 897 s each on 16 vCPUs (AMD EPYC, Intel Xeon)."]}